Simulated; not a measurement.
{"formula": "KCrSeS", "space_group": "R3m", "property": "band gap", "method": {"name": "HSE06, without phonons or spin–orbit coupling", "program": "dft", "known_error": "In our tests on 44 magnetic insulators of 3d metals, HSE06 missed the measured gap, mostly an edge of absorption, by 0.7 eV on average, and was usually too wide."}, "notes": ["The least direct gap is taken within one spin.", "HSE06's band edges were sought on its k-mesh, at points where the ground state's bands lie at or near their edges, and where its own levels pointed to a narrower gap. So a place that symmetry doesn't fix is usually taken from those bands, and is only rough.", "HSE06 can open a false gap in a magnetic chalcogenide, pnictide or intermetallic compound of V, Cr, Fe, Co or Ni that is really a metal, or make a real gap far too wide: in one of our tests three times the measured one.", "Coordinates of k are in the reciprocal axes of the conventional cell.", "The remaining notes are on the crystal's structure and ground state.", "r²SCAN can choose the wrong magnetic order, or give one to a crystal that really has none."], "caution": "The crystal's structure or ground state is in some doubt; see the notes after the results.", "values": {"band_gap_eV": 1.98, "gap_type": "indirect", "valence_top_at": "Γ", "conduction_bottom_at": "near k = (0.24, 0, 0.96)", "least_direct_gap_eV": 2.5, "least_direct_gap_at": "near k = (0.2, 0.03, 0.83)"}, "structure": {"cell": {"a": 3.74, "c": 21.73}, "sites": [["K", "3a", 0, 0, 0], ["Cr", "3a", 0, 0, 0.4922], ["Se", "3a", 0, 0, 0.222], ["S", "3a", 0, 0, 0.769]], "relaxed_in": "r²SCAN", "starting_structure": "a calculated one from the Open Quantum Materials Database"}, "ground_state": {"method": "r²SCAN", "program": "dft", "energy_above_hull_meV_per_atom": 7, "band_gap_eV": 1.52, "magnetic_order": "ferromagnetic", "kind_of_order_is_decided_in_this_method": false}, "notes_on_the_results": {"notes": ["Both edges belong to the majority spin.", "The remaining notes are on the crystal's structure and ground state.", "The magnetic order is undecided, since the lowest states are too close to rank with confidence.", "The gap depends on the order: in r²SCAN and on the same k-points, another state, with opposed spins and no net moment, has a gap that is 0.10 eV wider."]}, "run_times": {"this_property": ["HSE06 single point with band energies (4 atoms, 100 k-points, bands at 4 k-points, spin-polarised): 26 s on 16 vCPUs (Intel Xeon).", "PBEsol+U single point (4 atoms, 32 k-points, spin-polarised): 6 s on 4 vCPUs (Intel Xeon).", "HSE06 single point (4 atoms, 100 k-points, spin-polarised): 25 s on 16 vCPUs (Intel Xeon).", "Together these used 14 vCPU-minutes."]}}